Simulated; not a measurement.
{"formula": "CuZnCl3", "space_group": "C2/m", "property": "relaxed structure and formation energy", "method": {"name": "r²SCAN+rVV10", "program": "dft", "known_error": "On layered crystals in our tests, it missed measured formation enthalpies by 0.08 eV per atom and volumes by 1.9% on average. Its competing phases and elements may have used any of our builds. Put on one zero, their energies agreed within 0.13 meV per atom in nine of ten, but about one magnetic run in fifty ended in another state."}, "notes": ["The hull is built from a list of measured and predicted phases of these elements, in the same method. Most of those were relaxed by a learned potential and then loosely by DFT, which in a few left the potential's cell as it was.", "In our tests the cohesive energies of 22 transition metals missed by 0.4 eV per atom on average, and a compound carries its elements' errors in proportion.", "A label such as Cl1 counts that element's sites, in the structure's order.", "The formation energy is relative to fcc Cu, hcp Zn and Cl₂ molecules.", "Our list of phases has no other structure of this formula, so none was compared.", "r²SCAN binds monovalent Cu in halides too weakly against divalent Cu and the metal, by 0.3 to 0.5 eV for each Cu atom in our tests against measurement. So it makes the real CuCl, CuBr and CuI unstable, and halides with less Cu too stable.", "r²SCAN+rVV10 puts Cu's and Ag's filled d levels too high, so such a compound's gap is typically 1 to 2 eV too narrow, and can close."], "values": {"formation_energy_eV_per_atom": -1.048, "energy_above_hull_meV_per_atom": 60, "cohesive_energy_eV_per_atom": 3.0, "band_gap_eV": 1.86, "gap_is_direct": false, "least_direct_gap_eV": 1.91, "density_g_per_cm3": 3.5, "volume_Å3_per_atom": 22.33, "magnetic_order": "none", "dimensions_of_bonding": 2, "is_polar": false, "nearest_neighbours_Å": {"Cu–Cl": 2.21, "Zn–Cl": 2.25}, "neighbours": {"Cu": "3 Cl (1 at 2.21 and 2 at 2.26 Å) [CuCl₃, with angles of 109 and 123°]", "Zn": "4 Cl (1 at 2.25, 2 at 2.28 and 1 at 2.30 Å) [ZnCl₄ tetrahedron, angles 106 to 113°]", "Cl1": "2 Zn at 2.28 Å (108° apart)", "Cl2": "1 Cu at 2.21 Å and 1 Zn at 2.25 Å (Cu–Cl–Zn 92°)", "Cl3": "2 Cu at 2.26 Å and 1 Zn at 2.30 Å"}, "shortest_distances_of_other_pairs_Å": {"Cu–Zn": 3.19, "Cu–Cu": 3.68, "Zn–Zn": 3.68}, "lowest_mixture_of_other_formulas": [{"formula": "ZnCl2", "space_group": "P4_2/nmc", "share_of_atoms": 0.6, "formation_energy_eV_per_atom": -1.424, "structure_is_from": "the Materials Project"}, {"formula": "Cu3Cl4", "space_group": "I-42m", "share_of_atoms": 0.35, "formation_energy_eV_per_atom": -0.725, "structure_is_from": "OQMD"}, {"formula": "Cu", "share_of_atoms": 0.05}], "energy_above_that_mixture_meV_per_atom": 60}, "structure": {"cell": {"a": 12.386, "b": 3.682, "c": 9.845, "beta": 95.9}, "sites": [["Cu", "4i", 0.1857, 0, 0.326], ["Zn", "4i", 0.4175, 0, 0.2109], ["Cl", "4i", 0.1353, 0, 0.9149], ["Cl", "4i", 0.3562, 0, 0.4178], ["Cl", "4i", 0.3958, 0, 0.7701]], "relaxed_in": "r²SCAN+rVV10", "before_relaxation": {"source": "a calculated one from the Alexandria database", "space_group": "C2/m", "cell": {"a": 13.204, "b": 3.787, "c": 10.979, "beta": 97.32}, "sites": [["Cu", "4i", 0.1764, 0, 0.311], ["Zn", "4i", 0.4098, 0, 0.2126], ["Cl", "4i", 0.13, 0, 0.9053], ["Cl", "4i", 0.3389, 0, 0.3894], ["Cl", "4i", 0.4109, 0, 0.7455]]}}, "notes_on_the_results": {"notes": ["DFT reaches this structure both by itself and after a learned potential has taken the relaxation's first steps. No distortion of lower symmetry was looked for, except any that an order of spins or orbitals brings, so the crystal may be unstable against one.", "Through its 3 Cl, Cu shares corners with 2 Cu (Cu–Cl–Cu 109°) and 3 Zn. Through its 4 Cl, Zn shares corners with 3 Cu and 2 Zn (Zn–Cl–Zn 108°).", "The strongest bonds, judged by their lengths, form layers, and the shortest contact between those is Cu–Cl at 3.21 Å.", "No moments survive from a start with parallel spins.", "The band gap is indirect, from the zone-boundary point k = (1, 0, 0) to Γ. The least direct gap lies at Γ. Here k is in the reciprocal axes of the conventional cell."]}, "run_times": {"relaxation_and_ground_state": ["The learned potential PET-MAD, first guess at the structure, which DFT may not use (10 atoms): 12 s on 4 vCPUs (Intel Xeon).", "r²SCAN+rVV10 single point, 2 runs (10 atoms, 40 k-points, spin-polarised): 19 to 21 s each on 4 vCPUs (Intel Xeon).", "r²SCAN+rVV10 relaxation, 2 runs (10 atoms): 11 s (180 k-points, 2 steps) and 12 s (40 k-points, 8 steps) on 16 vCPUs (Intel Xeon).", "r²SCAN+rVV10 relaxation, 2 runs (10 atoms, 6 steps): 14 s (24 k-points) and 17 s (36 k-points) on 4 vCPUs (Intel Xeon).", "r²SCAN+rVV10 single point with band energies (10 atoms, 40 k-points, bands at 99 k-points): 9 s on 16 vCPUs (Intel Xeon).", "r²SCAN+rVV10 single point with band energies (10 atoms, 40 k-points, bands at 20 k-points): 14 s on 4 vCPUs (Intel Xeon).", "Together these used 15 vCPU-minutes."]}}